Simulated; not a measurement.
{"formula": "AgAl3As2Se2", "space_group": "P-4m2", "property": "Seebeck coefficient against doping and temperature", "of": {"carriers": "holes"}, "method": {"name": "Boltzmann equation at a constant relaxation time, on HSE06's bands with spin–orbit coupling, as our own script fitted them to its levels and r²SCAN's", "program": "The DFT code and BoltzTraP2 26.3.1", "known_error": "In our only tests with gaps over 1 eV in r²SCAN, on three oxides and TiCoSb, whose gaps reach 2.2 eV, it fell short of all 14 measured coefficients, typically by a third. Our checks add no k-points between the lines that a note describes, so a value can occasionally be off by several times what they show, above all where many bands cross near an edge, as in a supercell."}, "notes": ["Each mass is that of one parabolic band with as many holes and the same conductivity or Seebeck coefficient.", "The values without an axis are for grains of all orientations side by side.", "While one sign of carrier conducts, the coefficient depends on how the relaxation time changes with energy, and not on its length. The second set of values has scattering in proportion to the density of states, which in doped crystals missed measurements by more, nearly always falling short, and sometimes had the wrong sign.", "The highest power factor is sought among the dopings of 10¹⁷ to 10²¹ per cm³ that give the coefficient the carriers' own sign, and leave the Fermi level within 0.5 eV of the gap.", "Doping only moves the Fermi level in the static crystal's bands, which is crude at 10²¹ per cm³. Phonon drag and polarons are left out, and whether the crystal can be so doped or so heated isn't calculated.", "The remaining notes are on the crystal's structure and ground state.", "r²SCAN puts Cu's and Ag's filled d levels too high, so such a compound's gap is typically 0.6 to 1.1 eV too narrow, and can close."], "values": {"net_doping_per_cm3": [1e+18, 1e+19, 1e+20, 1e+21], "seebeck_coefficient_microvolt_per_K": {"300 K": [526, 339, 188, 73], "600 K": [676, 478, 289, 125], "900 K": [734, 536, 340, 155]}, "seebeck_coefficient_with_scattering_by_density_of_states_microvolt_per_K": {"300 K": [372, 185, 66, 51], "600 K": [540, 345, 175, 98], "900 K": [643, 446, 261, 135]}, "seebeck_coefficient_by_axis_microvolt_per_K": {"a": {"300 K": [532, 346, 200, 81], "600 K": [690, 492, 302, 132], "900 K": [744, 546, 350, 161]}, "c": {"300 K": [510, 318, 148, -5], "600 K": [607, 409, 215, 42], "900 K": [656, 458, 262, 83]}}, "conductivity_over_relaxation_time_1e18_per_ohm_m_s": {"300 K": [0.031, 0.3, 2.6, 20], "600 K": [0.024, 0.23, 2.3, 20], "900 K": [0.021, 0.21, 2.1, 19]}, "conductivity_over_relaxation_time_by_axis_1e18_per_ohm_m_s": {"a": {"300 K": [0.035, 0.34, 3.0, 27], "600 K": [0.029, 0.29, 2.9, 27], "900 K": [0.028, 0.28, 2.8, 27]}, "c": {"300 K": [0.022, 0.22, 1.8, 5.5], "600 K": [0.012, 0.12, 1.0, 4.7], "900 K": [0.0074, 0.074, 0.69, 4.0]}}, "fermi_level_below_the_valence_band_top_eV": {"300 K": [-0.08, -0.01, 0.06, 0.18], "600 K": [-0.24, -0.12, 0.0, 0.17], "900 K": [-0.44, -0.26, -0.08, 0.15]}, "conductivity_mass_in_electron_masses": {"300 K": [0.91, 0.94, 1.1, 1.4], "600 K": [1.2, 1.2, 1.2, 1.4], "900 K": [1.3, 1.3, 1.4, 1.5]}, "seebeck_mass_in_electron_masses": {"300 K": [1.3, 1.4, 1.9, 2.5], "600 K": [2.1, 2.1, 2.2, 2.4], "900 K": [2.1, 2.1, 2.2, 2.1]}, "highest_power_factor_over_relaxation_time_1e10_W_per_m_K2_s": {"300 K": 12, "600 K": 31, "900 K": 46}, "doping_at_that_power_factor_per_cm3": {"300 K": 4e+20, "600 K": 8e+20, "900 K": 9e+20}, "seebeck_coefficient_at_that_power_factor_microvolt_per_K": {"300 K": 114, "600 K": 142, "900 K": 164}, "gap_of_these_bands_eV": 2.0}, "structure": {"cell": {"a": 3.989, "c": 11.963}, "sites": [["Ag", "1a", 0, 0, 0], ["Al", "1d", 0, 0, 0.5], ["Al", "2f", 0.5, 0.5, 0.2622], ["As", "2g", 0, 0.5, 0.3806], ["Se", "2g", 0, 0.5, 0.8536]], "relaxed_in": "r²SCAN", "starting_structure": "a calculated one, made by putting other elements into a structure from the Materials Project or the Crystallography Open Database and relaxing it with the learned potential PET-OMat"}, "ground_state": {"method": "r²SCAN", "program": "dft", "energy_above_hull_meV_per_atom": 18, "magnetic_order": "none"}, "notes_on_the_results": {"notes": ["The bands are r²SCAN's, corrected by a fit to HSE06's own levels at 54 k-points. Near the edges the fit misses a point that is left out of it by about 2 meV, on average.", "The bands have a gap of 2.00 eV, against a gap of 1.60 eV in r²SCAN with spin–orbit coupling.", "Within 0.3 eV of their top, the valence bands have maxima at Γ (one valley), at Γ (one valley, 0.10 eV lower) and at a point near k = (0.1, 0.1, 0.5) (4 valleys, with one spin, 0.18 eV lower). Here k is in the reciprocal axes of the conventional cell. Valleys with a barrier of under 15 meV between them count as one. Where the coupling parts the spins, a valley that is named for a point may lie beside it. Where two bands cross, the interpolation can make the crossing look like a valley.", "The sums count the calculated bands' states within 1.2 eV of the band edges, with BoltzTraP2's limit on the Fermi function's argument (fd._FD_XMAX) set to 60. For the second set, our script finds the mean squared velocity at each energy in bins of 0.005 meV, on up to eight randomly shifted k-meshes.", "BoltzTraP2 interpolated the bands from 715 k-points that symmetry leaves distinct, and misses further points near the edges by about 1 meV. The crystal's lattice planes lie up to 12.0 Å apart, so each k-point near a band edge was put on a line of 16 across the zone, at right angles to those planes. As a check, the sums were repeated with lines of half as many, and with a Fourier series that is smoother from one line to the next, each time with other random shifts. That changes the given tables of Seebeck coefficients and conductivities by 2% or less, with a coefficient's size taken as at least 86 μV/K and at most 500."]}, "run_times": {"this_property": ["r²SCAN+SOC single point with band energies, 7 runs (8 atoms, 50 k-points): from 15 s (bands at 30 k-points) to 2.5 min (bands at 129 k-points) on 16 vCPUs, summing to 9.3 min.", "r²SCAN+SOC single point with band energies, 4 runs (8 atoms, 50 k-points): from 21 s (bands at 3 k-points) to 31 s (bands at 9 k-points) on 4 vCPUs (AMD EPYC), summing to 1.8 min.", "Gaussian-process model of a hybrid's correction to the bands, 3 runs: 2 to 3 s each on 4 vCPUs (AMD EPYC), summing to 7 s.", "HSE06+SOC single point with band energies, 2 runs (8 atoms, 18 k-points, light settings): 2.8 min (bands at 20 k-points) and 3.0 min (bands at 28 k-points) on 16 vCPUs (AMD EPYC).", "BoltzTraP2, band interpolation and Boltzmann transport, 3 runs (8 atoms, 14 bands): from 34 s to 42 s (both of those: 715 irreducible k-points) on 4 vCPUs (AMD EPYC), summing to 1.9 min.", "BoltzTraP2, band interpolation and search for valleys (8 atoms, 14 bands, 205 irreducible k-points): 9 s on 4 vCPUs (AMD EPYC).", "Together these used 4.3 vCPU-hours."]}}